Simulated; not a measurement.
{"formula": "In1.5Ga0.5O3", "space_group": "R-3c", "property": "random alloy", "of": {"alloy": "(In1-xGax)2O3", "x": 0.25}, "method": {"name": "r²SCAN on a special quasirandom cell of 120 atoms, at 0 K and without the entropy of mixing; the gap is HSE06's without spin–orbit coupling, self-consistent on one k-point, plus what a dense mesh adds in the end members, and with degenerate band edges averaged", "program": "The DFT code, and icet 4.0 for the arrangement", "known_error": "In our tests on 31 oxides and halides of Zn, Cd, Ga, In, Ge, Sn or Sb, HSE06's gap was nearly always narrower than the measured one, by 0.55 eV on average; in 15 alloys, mostly of tetrahedral semiconductors, its bowing was 0.2 eV off on average."}, "notes": ["The distances are means over each shared site's 6 nearest atoms.", "Coordinates of k are in the reciprocal axes of the conventional cell."], "values": {"band_gap_eV": 2.93, "band_gap_with_spin_orbit_eV": 2.93, "gap_type": "indirect", "valence_top_at": "near k = (0.17, 0.17, 0)", "conduction_bottom_at": "Γ", "least_direct_gap_eV": 3.1, "bowing_at_this_x_eV": 1.48, "end_members_gaps_in_this_structure_eV": {"In2O3": 2.74, "Ga2O3": 4.62}, "mixing_energy_meV_per_atom": 32.2, "interaction_parameter_eV_per_shared_site": 0.429, "formation_energy_eV_per_atom": -1.857, "density_g_per_cm3": 7.08, "volume_Å3_per_atom": 11.97, "volume_above_vegards_law_percent": 0.4, "mean_nearest_neighbour_distances_Å": {"In–O": 2.18, "Ga–O": 2.06}}, "structure": {"cell": {"a": 5.384, "c": 14.3}, "sites": [[{"In": 0.75, "Ga": 0.25}, "12c", 0, 0, 0.1425], ["O", "18e", 0.2989, 0, 0.25]], "relaxed_in": "r²SCAN", "starting_structure": "one between the relaxed In2O3 and Ga2O3, both begun in the structure of In2O3, which is a measured one from the Crystallography Open Database"}, "ground_state": {"method": "r²SCAN", "program": "dft", "energy_above_hull_meV_per_atom": 53}, "notes_on_the_results": {"notes": ["Among measured and predicted phases the hull is of In2O3 (Ia-3) and InGaO3 (P6_3/mmc), and lies 21 meV per atom below the end members in this structure, from which the mixing energy is taken.", "The structure is the supercell's average, in In2O3's symmetry, and the atoms lie up to 0.25 Å from its sites. A learned potential took the relaxation's first steps, and DFT finished it.", "The formation energy is relative to α-Ga, tetragonal In and O₂ molecules.", "Another structure of this formula, one from Alexandria in space group R-3, lies 34 meV per atom below the crystal. That structure has a formation energy of −1.891 eV per atom and 12.2 Å³ per atom, and is listed with 20 atoms in its primitive cell. On its own mesh of k-points, that structure's gap is 2.0 eV in r²SCAN."]}, "run_times": {"this_property": ["r²SCAN single point, 2 runs (10 atoms): 4 s (7×7×7 k-mesh) and 5 s (4×4×4 k-mesh, spin-polarised) on 4 vCPUs (AMD EPYC).", "r²SCAN relaxation (10 atoms, 4×4×4 k-mesh, 4 steps): 4 s on 4 vCPUs (AMD EPYC).", "r²SCAN single point with band energies, 3 runs (10 atoms, 4×4×4 k-mesh): from 4 s (bands at 21 k-points) to 7 s (bands at 19 k-points) on 4 vCPUs (AMD EPYC), summing to 16 s.", "The learned potential PET-MAD, first guess at the structure, which DFT may not use (10 atoms): 11 s on 4 vCPUs (Intel Xeon).", "r²SCAN single point, 4 runs (10 atoms): from 8 s (98 k-points, spin-polarised) to 10 s (96 k-points) on 4 vCPUs (Intel Xeon), summing to 34 s.", "r²SCAN relaxation (10 atoms, 98 k-points, 5 steps): 8 s on 4 vCPUs (Intel Xeon).", "r²SCAN relaxation (120 atoms, 2×2×2 k-mesh, 4 steps): 94 s on 16 vCPUs (Intel Xeon).", "r²SCAN single point with band energies, 4 runs (10 atoms): from 5 s (12 k-points, bands at 4 k-points) to 9 s (98 k-points, bands at 91 k-points) on 4 vCPUs (Intel Xeon), summing to 27 s.", "r²SCAN single point with band energies (120 atoms, 1 k-point, bands at 13 k-points): 99 s on 16 vCPUs (Intel Xeon).", "The learned potential PET-MAD, relaxations of the shaken end members, with the choice of their supercell (120 atoms): 34 s on 4 vCPUs (Intel Xeon).", "HSE06 single point with band energies, 4 runs (10 atoms, bands at 4 k-points): from 18 s (4×4×4 k-mesh) to 25 s (12 k-points) on 16 vCPUs (Intel Xeon), summing to 85 s.", "icet and the learned potential PET-MAD, search for a special quasirandom structure, and its relaxation to start DFT from (120 atoms): 64 s on 4 vCPUs (Intel Xeon).", "r²SCAN+SOC single point with band energies, 2 runs (10 atoms, 12 k-points, bands at 4 k-points): 9 to 12 s each on 4 vCPUs (Intel Xeon).", "HSE06 single point with unfolded bands (120 atoms, 1 k-point, bands at 4 k-points): 86 min on 16 vCPUs (Intel Xeon).", "Together these used 24 vCPU-hours.", "Its runs, timed or not, include those on its pure end members."]}}